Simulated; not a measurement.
{"formula": "C3H4BN2Cl3", "space_group": "P-1", "property": "point defect", "of": {"defect": "S on Cl's site", "site": ["Cl", "2i", 0.4097, 0.2437, 0.5769]}, "method": {"name": "r²SCAN+rVV10 supercell at one k-point, searched from several starting structures in PBEsol, corrected for its size, and set against HSE06's band edges", "program": "VASP 6.6.1, with our DFT code for the band edges and the permittivity, and pydefect 0.10.1 for the correction", "known_error": "Twenty-four acceptors' levels were 0.26 eV from measured ones on average, and mostly too deep; formation energies were 0.5 eV off for Schottky and Frenkel pairs, nearly all in halides, and a like calculation of neutral oxygen vacancies was 0.8 eV off."}, "notes": ["Only the nearest neighbours are listed, so longer bonds may be left out.", "The remaining notes are on the crystal's structure and ground state.", "In a crystal of molecules, the gap in r²SCAN+rVV10 was typically 35 to 45% narrower than by G₀W₀ in our tests."], "caution": "Some of these results are doubtful; see the notes after them.", "structure": {"cell": {"a": 5.986, "b": 7.166, "c": 8.467, "alpha": 84.48, "beta": 80.77, "gamma": 71.25}, "sites": [["C", "2i", 0.0252, 0.1388, 0.3188], ["C", "2i", 0.0538, 0.6624, 0.6693], ["C", "2i", 0.3006, 0.74, 0.7969], ["H", "2i", 0.0198, 0.4324, 0.382], ["H", "2i", 0.1263, 0.0414, 0.7898], ["H", "2i", 0.1768, 0.0269, 0.3588], ["H", "2i", 0.4476, 0.7313, 0.8589], ["B", "2i", 0.402, 0.3688, 0.7608], ["N", "2i", 0.1318, 0.9051, 0.7619], ["N", "2i", 0.2573, 0.5884, 0.7419], ["Cl", "2i", 0.2551, 0.251, 0.9363], ["Cl", "2i", 0.2942, 0.6513, 0.2042], ["Cl", "2i", 0.4097, 0.2437, 0.5769]], "relaxed_in": "r²SCAN+rVV10", "starting_structure": "a measured one from the Crystallography Open Database"}, "values": {"stable_charges": null, "transition_levels": null, "formation_energy_with_fermi_level_at_valence_band_top_eV": null, "formation_energy_with_fermi_level_in_mid_gap_eV": null}, "ground_state": {"method": "r²SCAN+rVV10", "program": "our DFT code", "energy_above_hull_meV_per_atom": 143, "magnetic_order": "none"}, "notes_on_the_results": {"notes": ["Charges from +1 to −1 were calculated, in a supercell of 78 atoms whose images lie 10.6 Å apart. There, at one mean-value k-point, away from Γ, VASP relaxed eleven defect structures with PBEsol, and then, with r²SCAN+rVV10, the best at each charge that the defect held. A relaxation stops, often at its first step in the second functional, once it is predicted to gain under 4 meV more in the first or 8 meV in the second, and that gain is counted. One that runs out of steps may have up to 50 meV left. The size correction (after Kumagai and Oba) uses a static permittivity of 3.2 to 4.1 by axis. Of three sites it is on the one that is lowest at a charge of −1, by 0.04 and 0.04 eV in PBEsol. Its other charges were started only there, and on another site its levels may differ.", "The band edges are HSE06's, by our DFT code, 5.7 eV apart. Aligned by the mean electrostatic potential, HSE06's valence-band top lies 0.47 eV below r²SCAN+rVV10's, and its conduction-band bottom 0.45 eV above r²SCAN+rVV10's, whose gap is 4.78 eV with the supercell's settings. Unless it is said below, a deep level stays put while those edges move, so its depth changes by that edge's shift.", "The defect's levels aren't settled, since at a charge of +1 the whole cell rearranged. Started from the same rearrangement, the perfect supercell gains nothing that matters in PBEsol, so the rearrangement is the defect's own, and reaches too far for this cell.", "The study goes on without counting those runs of the defect, so none of the numbers below is settled. As the Fermi level rises through the gap, the defect's charge goes from +1 to 0, then −1. (+1/0) lies 0.82 eV above the valence-band top and 4.87 eV below the conduction-band bottom. (0/−1) lies 2.70 eV above the valence-band top and 2.99 eV below the conduction-band bottom. A missing state could only deepen the acceptor level.", "At a charge of −1, it has 1 B at 1.82 Å and 1 H at 1.98 Å, where Cl had 1 B at 1.86 Å, and one H atom has moved 0.9 Å towards the defect's site. At a charge of 0, with one unpaired electron and 79% of the atoms' spin on one S, it has 1 B at 1.87 Å, where Cl had 1 B at 1.86 Å. At a charge of +1, it has 1 B at 1.85 Å and 1 Cl at 2.04 Å, where Cl had 1 B at 1.86 Å, and lies 1.0 Å off the site, and one H atom has moved 0.8 Å away from the defect's site.", "Formation energy, not settled: 1.80 eV with the Fermi level in mid-gap (1.12 eV at the valence-band top and −1.05 eV at the conduction-band bottom), with chemical potentials, counted from the elements at 0 K, of 0.00 eV for S and −0.71 eV for Cl, in equilibrium with elemental S, solid BN from the Materials Project, solid NH₄Cl from the Materials Project and solid BNH₃Cl₃ (structure by analogy). By these energies the crystal can't form from Cl₂, H₂ and N₂ at 1000 K and 1 bar (−1.20 eV for Cl, −0.71 eV for H and −1.03 eV for N), so, of the growths that its competing phases allow, the one that needs the least of those gases is taken, whether or not it is the best. Where the energy is below zero, the defect would form until it had moved the Fermi level. These energies put the crystal 141 meV per atom above its competing phases of other formulas, so it is taken as level with them, which narrows the chemical potentials' range or fixes them.", "At a charge of 0 the defect can capture an electron from the conduction-band bottom, which frees 2.99 eV. Its luminescence isn't settled, since its levels aren't, so these numbers are only for information. The atoms then move, by 3.7 amu^½ Å in mass-weighted distance, and give 0.71 eV to phonons, so the emission peaks at 2.28 eV. Of that relaxation, 0.19 eV is the correction for the cell's size, mostly for the ions' polarisation beyond it. The motion and its forces are only those within the cell. By the forces that set off that motion, the phonons' mean energy is 72 meV, and so the Huang–Rhys factor is 9.9. That makes the band 0.53 eV wide at half its height in the cold, and 0.56 eV at 300 K. The two states' parabolas cross 1.8 eV up, which is the classical barrier to capture without light. Any error in HSE06's gap passes into these energies.", "At a charge of +1 at least one starting structure didn't settle, or rearranged the whole cell, and is left out.", "These further numbers aren't settled. Another state at a charge of +1 isn't counted, since the whole cell rearranged. If it is counted, then by r²SCAN+rVV10's own states, at +1, 0 and −1, (+1/0) lies 0.94 eV above the valence-band top."]}, "run_times": {"this_property": ["Our DFT code, r²SCAN single point (26 atoms, 32 k-points): 13 s on 4 vCPUs (AMD EPYC).", "Our DFT code, r²SCAN single point (26 atoms, 140 k-points): 17 s on 16 vCPUs (AMD EPYC).", "Our DFT code, r²SCAN single point with band energies, 4 runs (26 atoms): from 7 s (32 k-points, bands at 31 k-points) to 13 s (32 k-points, bands at 131 k-points) on 16 vCPUs, summing to 38 s.", "Our DFT code, HSE06 single point with band energies (26 atoms, 18 k-points, bands at 2 k-points): 1.8 min on 16 vCPUs (Intel Xeon).", "Our DFT code, r²SCAN DFPT Γ-point phonons, permittivity and Born charges with their ground state (26 atoms, 32 k-points, further k-points of its own for the field's response): 63 s on 16 vCPUs (Intel Xeon).", "pydefect, finite-size charge corrections, 13 runs: 2 s each on 4 vCPUs (AMD EPYC), summing to 26 s.", "Its runs, timed or not, include those on the perfect crystal, and any on an element, but not those behind its hull of competing phases."]}}